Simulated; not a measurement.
{"formula": "Ga2AsP", "space_group": "R3m", "property": "point defect", "of": {"defect": "interstitial H"}, "method": {"name": "DD-RSH-CAM supercell at one k-point, with the atoms held where r²SCAN left them after a search in PBEsol, and corrected for its size", "program": "VASP 6.6.1, with our DFT code for the band gap and the permittivities, and pydefect 0.10.1 for the correction", "known_error": "Hydrogen's levels were 0.13 eV from measured ones on average in eight semiconductors."}, "notes": ["Charges from +1 to −1 were calculated, in a supercell of 48 atoms whose images lie 10.4 Å apart. There, at one mean-value k-point, away from Γ, VASP relaxed twelve defect structures with PBEsol, and then, with r²SCAN, the best at each charge that the defect held. A relaxation stops, often at its first step in the second functional, once it is predicted to gain under 4 meV more in the first or 8 meV in the second, and that gain is counted. One that runs out of steps may have up to 50 meV left. The size correction (after Kumagai and Oba) uses a static permittivity of 12.3 to 12.4 by axis.", "Only its likeliest places were calculated, so a lower one may have been missed. Only the nearest neighbours are listed, so longer bonds may be left out.", "The remaining notes are on the crystal's structure and ground state.", "The gap in r²SCAN is typically 20 to 30% too narrow, by our tests."], "caution": "The crystal's structure or ground state is in some doubt; see the notes after the results.", "structure": {"cell": {"a": 3.93, "c": 19.261}, "sites": [["Ga", "3a", 0, 0, 0], ["Ga", "3a", 0, 0, 0.4952], ["As", "3a", 0, 0, 0.6224], ["P", "3a", 0, 0, 0.1226]], "relaxed_in": "r²SCAN", "starting_structure": "a calculated one from the Materials Project"}, "values": {"host_band_gap_eV": 1.92, "stable_charges": [1, -1], "transition_levels": [{"charges": "+1/-1", "above_valence_band_eV": 1.05, "below_conduction_band_eV": 0.87}]}, "ground_state": {"method": "r²SCAN", "program": "our DFT code", "energy_above_hull_meV_per_atom": 10, "magnetic_order": "none"}, "notes_on_the_results": {"notes": ["VASP then ran DD-RSH-CAM on three of the defect's structures and on the perfect cell, with the atoms held. Those are the states that were stable in r²SCAN or might become so, and the hybrid hasn't tested any other charge. The valence-band top is the perfect cell's highest level, moved by r²SCAN's step from its k-point to the true top, and the gap of 1.9 eV is DD-RSH-CAM's by our DFT code. DD-RSH-CAM's share of exact exchange falls from 100% at short range to 10% at long range, which is the inverse of the crystal's electronic permittivity, and is half way between at 0.4 Å.", "As the Fermi level rises through the gap, the defect's charge goes from +1 to −1. (+1/−1) lies 1.05 eV above the valence-band top and 0.87 eV below the conduction-band bottom. It takes more than one electron at once (negative U), and there the charge 0 lies 0.63 eV higher.", "Counting from the valence-band top, the study from r²SCAN's energies, in HSE06's gap of 1.9 eV, has (+1/−1) at 0.94 eV. That puts (+1/−1) 0.92 eV below HSE06's conduction-band bottom.", "At a charge of +1, it has 1 P at 1.40 Å. At a charge of −1, it has 1 Ga at 1.66 Å.", "The remaining notes are on the crystal's structure and ground state.", "Another structure of this formula, one from Alexandria in space group I-42d, lies 6 meV per atom below the crystal."]}, "run_times": {"this_property": ["Our DFT code, r²SCAN DFPT permittivity and Born charges with their ground state (4 atoms, 256 k-points, 864-point k-mesh for the density and further k-points of its own for the field's response): 62 s on 4 vCPUs (AMD EPYC).", "Our DFT code, RPA@r²SCAN dielectric matrix at one q-point with its ground state (4 atoms, 4 k-points, 771 empty bands, 150 eV screening cutoff): 8 s on 4 vCPUs (AMD EPYC).", "Our DFT code, DD-RSH-CAM single point (4 atoms, 196 k-points): 28 s on 16 vCPUs (Intel Xeon).", "Our DFT code, DD-RSH-CAM's screened stand-in single point with band energies (4 atoms, 196 k-points, bands at 1 k-point): 35 s on 16 vCPUs (Intel Xeon).", "Our DFT code, r²SCAN single point (4 atoms, 108 k-points): 2 s on 4 vCPUs (AMD EPYC 9R45).", "Our DFT code, HSE06 single point with band energies (4 atoms, 196 k-points, bands at 1 k-point): 16 s on 16 vCPUs (AMD EPYC).", "Our DFT code, r²SCAN single point with band energies (4 atoms, 256 k-points, bands at 4 k-points): 5 s on 4 vCPUs (Intel Xeon 6975P-C).", "Our DFT code, r²SCAN DFPT Γ-point phonons, permittivity and Born charges with their ground state (4 atoms, 256 k-points, 864-point k-mesh for the density and further k-points of its own for the field's response): 1.8 min on 4 vCPUs (AMD EPYC).", "pydefect, finite-size charge corrections, 14 runs: 2 to 3 s each on 4 vCPUs, summing to 37 s.", "Its runs, timed or not, include those on the perfect crystal, and the semilocal search for the defect's structures."]}}